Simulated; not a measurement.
{"formula": "Ba2GaHP4O14", "space_group": "P-1", "property": "lattice thermal conductivity", "of": {"temperature_K": 300}, "method": {"name": "harmonic phonons by finite displacements in r²SCAN", "program": "Our DFT code for the forces and phonopy 4.13 for the interpolation, with our own scripts for the force constants and sums", "known_error": "In our tests of r²SCAN, 11 of 136 crystals with a measured structure had an imaginary mode, and in 7 crystals whose lowest mode was at 20i to 73i cm⁻¹, VASP's lay within 9 cm⁻¹ of it."}, "notes": ["Wavevectors q are in the reciprocal axes of the conventional cell.", "The remaining notes are on the crystal's structure and ground state.", "The gap in r²SCAN is typically 20 to 30% too narrow, by our tests."], "caution": "Some of these results are doubtful; see the notes after them.", "structure": {"cell": {"a": 4.796, "b": 7.635, "c": 8.546, "alpha": 107.99, "beta": 97.06, "gamma": 106.26}, "sites": [["Ba", "2i", 0.1582, 0.4728, 0.7411], ["Ga", "1a", 0, 0, 0], ["H", "1b", 0, 0, 0.5], ["P", "2i", 0.3757, 0.1698, 0.375], ["P", "2i", 0.4491, 0.8165, 0.1383], ["O", "2i", 0.1546, 0.1482, 0.4888], ["O", "2i", 0.2235, 0.1316, 0.8682], ["O", "2i", 0.2552, 0.2031, 0.2158], ["O", "2i", 0.2559, 0.8387, 0.9945], ["O", "2i", 0.3317, 0.671, 0.5304], ["O", "2i", 0.3357, 0.6119, 0.1401], ["O", "2i", 0.4176, 0.9586, 0.3131]], "relaxed_in": "r²SCAN", "starting_structure": "a measured one from the Crystallography Open Database"}, "values": {"conductivity_W_per_m_K": null}, "ground_state": {"method": "r²SCAN", "program": "our DFT code", "energy_above_hull_meV_per_atom": 0, "magnetic_order": "none"}, "notes_on_the_results": {"notes": ["No conductivity was calculated, since the Boltzmann equation needs every phonon to be real.", "There are imaginary modes at 8 of the 8 wavevectors that were calculated. The lowest calculated mode is 621i cm⁻¹ at q = (1/2, 1/2, 0). It has 70% of its kinetic energy on H, 16% on P and 12% on O. H moves furthest. So the crystal would distort at 0 K, unless zero-point motion prevents it. Heat can make such a structure stable, which harmonic phonons can't show."]}, "run_times": {"this_property": ["Our DFT code, r²SCAN single point, 73 runs (22 atoms, 48 k-points): 16 to 27 s each on 4 vCPUs (AMD EPYC), summing to 27 min.", "Our DFT code, r²SCAN single point, 240 runs (44 atoms, 24 k-points): 11 to 26 s each on 16 vCPUs (AMD EPYC), summing to 66 min.", "Our DFT code, r²SCAN DFPT permittivity and Born charges with their ground state (22 atoms, 40 k-points, further k-points of its own for the field's response): 18 s on 16 vCPUs (AMD EPYC).", "phonopy, phonon spectrum and thermal properties from given force constants (22 atoms): 39 s on 4 vCPUs (Intel Xeon).", "phonopy, phonon density of states from given force constants (22 atoms): 11 s on 4 vCPUs (Intel Xeon).", "Together these used 20 vCPU-hours."]}}